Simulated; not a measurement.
{"material": "amorphous SiO₂/largely crystalline HfO₂ with an oxide layer of Ac, at 3.6×10¹⁴ cations/cm²", "family": "thinner and thicker dipole layers between amorphous silica and largely crystalline hafnia", "design": {"dopant": "Ac", "codopant": null, "share": 50, "cations": 4}, "added_cations_1e14_per_cm2": {"Ac": 3.63}, "method": "Learned potentials made this structure. NEP89 quenched the two films, and PET-MAD relaxed them, and then, with every mass set to 25 u, melted the middle of the stack at 5000 K, held it at 3200 K for 4.5 ps, cooled it to 1400 K in 9 ps and then to 100 K, and relaxed it. r²SCAN at 500 eV (PAW, Γ point, dipole correction) then relaxed it for up to 12 steps, towards 0.12 eV/Å. Atoms tagged 0 stayed where the potentials put them, and those tagged 2 moved as one body. The undoped stacks' and crystalline oxides' values were calculated beforehand in the DFT code, with the same PAW files. A threshold shift is the vacuum step of a blank, which is the same stack with a layer of HfO₂, less this stack's. The blank's layer has as many cations as this one. What HSE06 adds to the blank is taken from a blank with eight. No cell was tested for whether bonds still join the silica to the hafnia.", "check_against_measurements": "At this dose the method failed its check. With La, Al and Y, mean shifts from the blank were 0.165 V off, where predicting no shift gives 0.166, though the three came out in the measured order. From the stack with no layer, which wasn't the check's zero, they were 0.05 V off. The measured values were interpolated or scaled from other doses, and the other elements and quantities are unchecked at this one. No measured shift was compared for Ac.", "limits": "There is no silicon channel, gate metal or fixed charge, and the layer was put at the interface by hand. The potentials have no explicit long-range electrostatics. PET-MAD's energies favour large dipoles more than r²SCAN's do, so it probably exaggerates differences between layers. The slab's free faces can set its gap. The melt's height is fixed by an assumed volume for each oxide, which the added thickness mostly repeats.", "note": "This is one small glass. Its step scatters from glass to glass by 0.6 to 1.2 V, depending on the layer, so only the mean of many is a prediction. A state's shares are as the DFT code divides it among the atoms, and another division would give other shares.", "zero_of_the_shifts": "The blank only adds HfO₂ to HfO₂, which should shift nothing, yet its vacuum step lies 0.21 ± 0.05 V from that of the stack with no layer, for an unknown cause. So the zero of these shifts is unsure by about that much, and those from the blank were mostly more negative than the measured ones.", "threshold_shift_of_all_cells_V": {"mean": -0.321, "standard_error": 0.074, "cells": 128, "mean_from_the_stack_with_no_layer": -0.108}, "r2SCAN": {"vacuum_step_hafnia_less_silica_eV": -0.377, "slab_gap_eV": 4.306, "highest_filled_state_shares": {"O": 0.93, "Si": 0.0, "Hf": 0.04, "Ac": 0.03}, "lowest_empty_state_shares": {"O": 0.39, "Si": 0.0, "Hf": 0.61, "Ac": 0.0}, "threshold_shift_V": -0.61, "largest_force_left_eV_per_angstrom": 0.113, "dopants": {"Ac": {"effective_coordination_number": 5.08, "oxygen_bond_angstrom": 2.488, "share_of_its_oxygens_on_Si": 0.58, "share_of_its_oxygens_on_Hf": 0.53}}, "Si_O_Si_bridges": 41, "oxygens_on_one_Si": 13, "O_O_bonds": 0}, "structure_from_the_learned_potentials": {"cell_angstrom": [10.5, 10.5, 28.0], "elements": "O O O O O O Si O O O O Si O Si O O O O O O Si Si O O O Si O O Si Si O O Si O O O Si Si O O O Si O Si O Si O O O O O Si Si Si O O Si Si O Si O Si O Si O O O Si O O O Si O O O Hf O O O Hf Hf Hf O O O Hf Hf O O O O O O O O O O O Hf O O Hf O Hf O Hf O O Hf Hf O O Hf O O Hf Hf Hf O O O O O Hf Hf Hf O O O O O O Hf O O O Hf Hf O O Hf Hf O O O Ac O O O Ac Ac O Ac O", "tags": "1000110101101101010001000110101111010011010010111001100011011011001000101211222212112122121222211111122121122121211221122221211112122112111222121111111111", "positions_angstrom": [[7.558, 6.054, 14.76], [0.661, 9.747, 8.096], [6.392, 0.08, 5.832], [7.056, 6.276, 7.721], [8.951, 2.13, 11.986], [6.594, 4.638, 9.76], [3.548, 4.322, 8.343], [7.41, 3.869, 18.822], [1.014, 5.761, 5.474], [0.146, 7.082, 10.444], [5.959, 7.506, 13.206], [2.032, 4.522, 5.772], [5.043, 6.789, 10.877], [7.13, 9.438, 9.798], [0.21, 8.219, 5.978], [8.7, 2.404, 9.453], [8.786, 9.761, 6.821], [3.38, 5.542, 9.355], [6.623, 9.384, 8.246], [3.448, 2.837, 8.991], [7.683, 5.137, 8.652], [5.275, 8.058, 11.854], [4.848, 4.446, 7.374], [6.923, 8.059, 5.896], [3.56, 4.6, 5.121], [0.048, 5.839, 9.377], [4.408, 4.336, 11.356], [0.083, 6.417, 7.885], [1.617, 10.081, 9.382], [8.781, 2.547, 7.846], [8.357, 8.389, 9.898], [9.618, 7.03, 16.976], [2.36, 8.185, 11.664], [2.117, 8.745, 10.194], [0.452, 0.403, 5.718], [0.427, 1.5, 15.623], [10.4, 6.648, 6.275], [6.131, 1.59, 6.399], [4.876, 5.621, 14.644], [8.711, 7.214, 12.309], [1.228, 3.154, 5.324], [6.285, 5.98, 13.834], [7.602, 1.926, 6.958], [0.953, 1.858, 6.284], [9.146, 1.652, 17.265], [5.069, 4.354, 5.767], [8.816, 5.823, 9.717], [6.026, 9.106, 10.926], [6.521, 2.594, 11.226], [2.431, 1.623, 6.894], [10.278, 2.245, 7.339], [0.954, 10.08, 13.81], [7.927, 1.858, 10.792], [3.51, 1.493, 8.086], [5.62, 2.829, 5.447], [5.017, 1.381, 7.552], [9.064, 7.273, 10.808], [6.056, 4.149, 11.256], [8.871, 6.285, 5.788], [3.794, 5.775, 10.875], [0.882, 0.587, 10.346], [7.275, 6.494, 6.13], [6.584, 4.932, 12.566], [7.329, 4.621, 17.318], [2.263, 4.556, 7.384], [8.531, 4.134, 7.714], [7.606, 0.372, 10.304], [10.399, 9.663, 6.651], [6.222, 5.468, 5.375], [3.064, 0.186, 8.895], [0.668, 4.481, 9.815], [7.186, 9.444, 6.711], [8.952, 4.465, 17.036], [4.117, 10.216, 22.867], [8.062, 10.283, 15.558], [9.238, 7.813, 18.726], [9.353, 2.569, 20.866], [7.613, 7.776, 22.822], [7.619, 10.218, 22.87], [5.864, 3.817, 22.45], [5.82, 2.43, 18.677], [7.616, 1.158, 21.345], [0.977, 9.408, 15.325], [7.572, 1.332, 19.234], [4.114, 2.523, 22.817], [7.746, 0.062, 17.478], [4.119, 6.403, 21.344], [9.366, 0.039, 21.056], [4.447, 8.766, 18.394], [4.114, 4.966, 22.875], [7.278, 8.725, 18.116], [2.359, 2.563, 20.864], [0.619, 4.963, 22.879], [9.361, 7.817, 20.864], [5.868, 0.04, 21.052], [4.17, 3.665, 18.101], [9.928, 10.375, 13.434], [5.811, 0.848, 17.355], [0.602, 0.34, 17.277], [7.734, 6.567, 19.321], [0.7, 3.968, 18.385], [5.869, 9.068, 22.442], [5.862, 2.566, 20.862], [2.027, 2.44, 14.866], [7.614, 4.968, 22.879], [9.381, 2.974, 18.698], [4.061, 2.709, 14.899], [0.609, 2.521, 22.82], [9.363, 3.818, 22.454], [5.906, 7.313, 18.712], [5.868, 5.287, 21.06], [4.05, 1.375, 19.239], [7.616, 6.406, 21.35], [6.292, 5.886, 17.304], [2.58, 6.521, 11.684], [2.37, 9.065, 22.442], [0.62, 6.4, 21.347], [3.952, 10.415, 17.36], [2.485, 1.483, 17.093], [2.375, 7.812, 20.858], [7.609, 2.524, 22.822], [4.123, 7.774, 22.815], [9.367, 5.29, 21.067], [0.603, 5.616, 16.808], [4.116, 1.154, 21.342], [2.385, 2.778, 18.676], [0.618, 6.892, 19.157], [4.098, 6.464, 19.275], [0.636, 1.476, 19.081], [0.624, 7.771, 22.814], [9.646, 9.685, 18.072], [2.368, 5.285, 21.057], [9.367, 9.069, 22.447], [2.314, 6.713, 17.086], [6.382, 3.464, 16.585], [0.617, 10.212, 22.873], [4.394, 4.175, 16.052], [2.551, 7.748, 18.769], [2.271, 4.169, 16.123], [2.364, 0.037, 21.053], [0.615, 1.153, 21.347], [2.365, 3.816, 22.45], [0.652, 6.344, 14.997], [5.869, 7.815, 20.858], [2.035, 9.56, 18.008], [8.884, 1.761, 14.494], [3.94, 9.498, 15.699], [1.38, 8.671, 12.873], [0.812, 3.256, 13.582], [9.154, 7.843, 14.652], [0.814, 2.644, 11.34], [2.02, 0.757, 13.537], [2.864, 7.634, 14.907], [3.821, 8.66, 12.28]]}, "structure_after_r2SCAN": {"cell_angstrom": [10.5, 10.5, 28.0], "elements": "O O O O O O Si O O O O Si O Si O O O O O O Si Si O O O Si O O Si Si O O Si O O O Si Si O O O Si O Si O Si O O O O O Si Si Si O O Si Si O Si O Si O Si O O O Si O O O Si O O O Hf O O O Hf Hf Hf O O O Hf Hf O O O O O O O O O O O Hf O O Hf O Hf O Hf O O Hf Hf O O Hf O O Hf Hf Hf O O O O O Hf Hf Hf O O O O O O Hf O O O Hf Hf O O Hf Hf O O O Ac O O O Ac Ac O Ac O", "tags": "1000110101101101010001000110101111010011010010111001100011011011001000101211222212112122121222211111122121122121211221122221211112122112111222121111111111", "positions_angstrom": [[7.708, 5.95, 14.63], [0.661, 9.747, 8.096], [6.392, 0.08, 5.832], [7.056, 6.276, 7.721], [8.994, 2.098, 12.007], [6.608, 4.568, 9.709], [3.548, 4.322, 8.343], [7.798, 3.28, 18.672], [1.014, 5.761, 5.474], [0.202, 6.973, 10.451], [5.864, 7.296, 13.168], [2.032, 4.522, 5.772], [5.176, 6.723, 10.744], [7.264, 9.393, 9.759], [0.21, 8.219, 5.978], [8.739, 2.389, 9.446], [8.786, 9.761, 6.821], [3.408, 5.543, 9.337], [6.623, 9.384, 8.246], [3.448, 2.837, 8.991], [7.683, 5.137, 8.652], [5.39, 7.957, 11.775], [4.848, 4.446, 7.374], [6.923, 8.059, 5.896], [3.56, 4.6, 5.121], [0.077, 5.761, 9.352], [4.49, 4.266, 11.307], [0.083, 6.417, 7.885], [1.651, 9.998, 9.372], [8.781, 2.547, 7.846], [8.52, 8.372, 9.72], [9.924, 6.412, 16.779], [2.491, 8.099, 11.524], [2.196, 8.593, 10.035], [0.452, 0.403, 5.718], [0.795, 1.289, 15.471], [10.4, 6.648, 6.275], [6.131, 1.59, 6.399], [5.082, 5.331, 14.616], [8.651, 7.234, 12.19], [1.228, 3.154, 5.324], [6.409, 5.822, 13.76], [7.602, 1.926, 6.958], [0.953, 1.858, 6.284], [9.494, 1.047, 17.06], [5.069, 4.354, 5.767], [8.832, 5.796, 9.693], [6.275, 8.984, 10.957], [6.556, 2.483, 11.135], [2.431, 1.623, 6.894], [10.278, 2.245, 7.339], [1.207, 9.88, 13.677], [8.009, 1.801, 10.791], [3.51, 1.493, 8.086], [5.62, 2.829, 5.447], [5.017, 1.381, 7.552], [9.114, 7.256, 10.72], [6.123, 4.036, 11.199], [8.871, 6.285, 5.788], [3.929, 5.713, 10.827], [0.921, 0.404, 10.425], [7.275, 6.494, 6.13], [6.713, 4.82, 12.469], [7.691, 4.011, 17.182], [2.263, 4.556, 7.384], [8.531, 4.134, 7.714], [7.751, 0.313, 10.27], [10.399, 9.663, 6.651], [6.222, 5.468, 5.375], [3.064, 0.186, 8.895], [0.692, 4.391, 9.737], [7.186, 9.444, 6.711], [9.262, 3.823, 16.766], [4.506, 9.632, 22.611], [8.405, 9.75, 15.37], [9.607, 7.266, 18.478], [9.743, 1.986, 20.609], [8.003, 7.192, 22.565], [8.008, 9.635, 22.614], [6.254, 3.233, 22.193], [6.184, 1.822, 18.463], [8.005, 0.575, 21.088], [1.189, 9.124, 15.162], [7.955, 0.724, 19.012], [4.504, 1.939, 22.56], [8.113, -0.537, 17.294], [4.509, 5.819, 21.088], [9.756, -0.545, 20.8], [4.845, 8.21, 18.139], [4.503, 4.382, 22.619], [7.672, 8.118, 17.881], [2.749, 1.979, 20.608], [1.009, 4.379, 22.623], [9.751, 7.233, 20.608], [6.258, -0.544, 20.796], [4.617, 3.141, 18.046], [10.245, 10.349, 13.271], [6.199, 0.257, 17.132], [0.961, -0.139, 16.967], [8.107, 5.976, 19.061], [0.985, 3.479, 18.272], [6.258, 8.484, 22.186], [6.251, 1.983, 20.605], [2.528, 2.047, 14.706], [8.004, 4.384, 22.623], [9.767, 2.392, 18.489], [4.524, 2.45, 14.814], [0.999, 1.937, 22.564], [9.753, 3.234, 22.198], [6.274, 6.747, 18.486], [6.257, 4.704, 20.804], [4.426, 0.789, 18.986], [8.006, 5.822, 21.093], [6.567, 5.219, 17.121], [2.748, 6.446, 11.678], [2.759, 8.481, 22.186], [1.009, 5.816, 21.091], [4.314, 9.88, 17.126], [2.885, 0.934, 16.828], [2.765, 7.228, 20.601], [7.998, 1.941, 22.566], [4.513, 7.19, 22.559], [9.757, 4.707, 20.811], [1.046, 5.149, 16.712], [4.505, 0.57, 21.086], [2.735, 2.311, 18.323], [1.027, 6.321, 18.843], [4.476, 5.912, 19.029], [1.014, 0.961, 18.815], [1.014, 7.187, 22.558], [10.043, 9.111, 17.793], [2.757, 4.701, 20.801], [9.756, 8.486, 22.191], [2.794, 6.212, 16.835], [6.746, 2.862, 16.431], [1.007, 9.628, 22.617], [4.814, 3.842, 16.069], [2.959, 7.257, 18.514], [2.687, 3.567, 16.343], [2.754, -0.547, 20.797], [1.004, 0.569, 21.09], [2.755, 3.233, 22.194], [1.05, 5.852, 14.884], [6.258, 7.232, 20.601], [2.402, 9.042, 17.764], [9.054, 1.457, 14.557], [4.257, 9.046, 15.435], [1.49, 8.468, 12.737], [1.633, 3.155, 13.42], [9.501, 7.501, 14.529], [0.888, 2.531, 11.336], [2.419, 0.405, 13.457], [3.148, 7.186, 14.612], [3.944, 8.644, 12.06]]}, "run_times": ["melt and quench of 2 cells with the learned potential PET-MAD, 64 runs (154 atoms): 1,925 to 4,629 s each on 4 vCPUs (AMD EPYC, Intel Xeon).", "r²SCAN relaxation, 128 runs (154 atoms): 229 to 1,231 s each on 16 vCPUs (AMD EPYC, Intel Xeon).", "HSE06 single point, 4 runs (154 atoms): 626 to 1,275 s each on 16 vCPUs (AMD EPYC)."]}